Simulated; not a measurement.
{"formula": "Sn3(PO4)2", "space_group": "P2_1/c", "property": "Bader charges", "method": {"name": "r²SCAN, with Bader's analysis of the density", "program": "our DFT code", "known_error": "In our tests on over 100 crystals, our DFT code's and VASP's mean charges of an element differed by 0.01 e in the median, and by about 0.3 e at most, in perchlorates, where our DFT code's match a calculation with all the electrons."}, "notes": ["Sites are numbered by element in the order of the structure's list, and are given only where an element's atoms differ by 0.05 e or more.", "A Bader charge is not an oxidation state: in a salt it's usually smaller, and in an alloy it also counts how the atoms share the space.", "Our own script averages the atoms' charges, and gives any maximum of the density on a bond between two like atoms of a non-metal or metalloid to those atoms.", "The values leave out spin–orbit coupling.", "The remaining notes are on the crystal's structure and ground state.", "The gap in r²SCAN is typically 20 to 30% too narrow, by our tests."], "structure": {"cell": {"a": 11.161, "b": 4.864, "c": 16.607, "beta": 93.48}, "sites": [["Sn", "4e", 0.0242, 0.2188, 0.3654], ["Sn", "4e", 0.3021, 0.7535, 0.7849], ["Sn", "4e", 0.3563, 0.1278, 0.5368], ["P", "4e", 0.1493, 0.694, 0.4753], ["P", "4e", 0.4775, 0.2197, 0.8515], ["O", "4e", 0.0529, 0.6722, 0.9178], ["O", "4e", 0.1241, 0.7353, 0.5644], ["O", "4e", 0.1505, 0.1165, 0.9542], ["O", "4e", 0.2751, 0.6872, 0.9623], ["O", "4e", 0.3713, 0.1473, 0.3031], ["O", "4e", 0.4, 0.7053, 0.179], ["O", "4e", 0.4556, 0.5917, 0.3513], ["O", "4e", 0.4858, 0.1703, 0.4403]], "relaxed_in": "r²SCAN", "starting_structure": "a measured one from the Crystallography Open Database"}, "values": {"mean_charges_e": {"Sn": 1.49, "P": 3.87, "O": -1.53}, "charges_of_unlike_sites_e": {"Sn1": 1.45, "Sn2": 1.49, "Sn3": 1.53}, "mean_basin_volumes_Å3": {"Sn": 27.4, "P": 2.8, "O": 16.3}}, "ground_state": {"method": "r²SCAN", "program": "our DFT code", "energy_above_hull_meV_per_atom": 0, "magnetic_order": "none"}, "notes_on_the_results": {"notes": ["The basins leave out 3% of the cell, where the density is under 0.001 electrons per bohr³.", "The remaining notes are on the crystal's structure and ground state.", "An estimate puts this formula's other structure higher. It rests on a stored DFT result in our DFT code's r²SCAN+rVV10, shifted by a fit to the scale of our DFT code's r²SCAN. Only the shift depends on a structure that a learned potential relaxed."]}, "run_times": {"this_property": ["Our DFT code, r²SCAN single point with Bader charges (52 atoms, 48 k-points): 46 s on 16 vCPUs (AMD EPYC)."]}}